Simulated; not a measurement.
{"material": "amorphous SiO₂/largely crystalline HfO₂ with an oxide layer of 50% Sr and 50% Ta", "family": "dipole layers between amorphous silica and largely crystalline hafnia", "design": {"dopant": "Ta", "codopant": "Sr", "share": 50}, "added_cations_1e14_per_cm2": {"Sr": 3.63, "Ta": 3.63}, "method": "Learned potentials made this structure. NEP89 quenched the two films, and PET-MAD relaxed them, and then, with every mass set to 25 u, melted the middle of the stack at 5000 K, held it at 3200 K for 4.5 ps, cooled it to 1400 K in 9 ps and then to 100 K, and relaxed it. r²SCAN at 500 eV (PAW, Γ point, dipole correction) then relaxed it for up to 12 steps, towards 0.12 eV/Å. Atoms tagged 0 stayed where the potentials put them, and those tagged 2 moved as one body. The undoped stacks' and crystalline oxides' values were calculated beforehand in the DFT code, with the same PAW files. A threshold shift is the vacuum step of a blank, which is the same stack with a layer of HfO₂, less this stack's.", "check_against_measurements": "This method missed its check: for six elements, differences between mean shifts were 0.32 V off, where 0.25 was allowed and predicting no change gives 0.44. That supports a large change's direction, and not its size. The other quantities are unchecked. Measured with Sr alone, in other stacks: the most negative of five caps of unknown dose (Kirsch et al., Applied Physics Letters, 2008), whose shifts were 0.25 to 0.6 V in size (Sivasubramani et al., VLSI Symposium 2007).", "limits": "There is no silicon channel, gate metal or fixed charge, and the layer was put at the interface by hand. The potentials have no explicit long-range electrostatics. PET-MAD's energies favour large dipoles more than r²SCAN's do, so it probably exaggerates differences between layers. The slab's free faces can set its gap. The melt's height is fixed by an assumed volume for each oxide, which the added thickness mostly repeats.", "note": "This is one small glass. Its step scatters from glass to glass by 0.6 to 1.2 V, depending on the layer, so only the mean of many is a prediction. A state's shares are as the DFT code divides it among the atoms, and another division would give other shares.", "zero_of_the_shifts": "The blank only adds HfO₂ to HfO₂, which should shift nothing, yet its vacuum step lies 0.26 ± 0.05 V from that of the stack with no layer, for an unknown cause. So the zero of these shifts is unsure by about that much, and those from the blank were mostly more negative than the measured ones.", "threshold_shift_of_all_cells_V": {"mean": -0.627, "standard_error": 0.074, "cells": 128, "mean_from_the_stack_with_no_layer": -0.362}, "r2SCAN": {"vacuum_step_hafnia_less_silica_eV": -0.561, "slab_gap_eV": 4.025, "highest_filled_state_shares": {"O": 0.94, "Si": 0.0, "Hf": 0.05, "Sr": 0.0, "Ta": 0.02}, "lowest_empty_state_shares": {"O": 0.35, "Si": 0.0, "Hf": 0.13, "Sr": 0.0, "Ta": 0.52}, "threshold_shift_V": -0.734, "largest_force_left_eV_per_angstrom": 0.108, "dopants": {"Sr": {"effective_coordination_number": 4.65, "oxygen_bond_angstrom": 2.548, "share_of_its_oxygens_on_Si": 0.35, "share_of_its_oxygens_on_Hf": 0.76}, "Ta": {"effective_coordination_number": 6.04, "oxygen_bond_angstrom": 2.016, "share_of_its_oxygens_on_Si": 0.0, "share_of_its_oxygens_on_Hf": 1.0}}, "Si_O_Si_bridges": 45, "oxygens_on_one_Si": 6, "O_O_bonds": 0}, "structure_from_the_learned_potentials": {"cell_angstrom": [10.5, 10.5, 30.0], "elements": "O O Si O O O O Si O O O Si O O O Si O Si Si O O O O O O O Si O Si Si O O O Si O O Si O Si O Si O O O O Si O O Si O Si O O O O Si O O Si O O Si Si O O Si Si O Si Si O O O O Hf O O O O O O O O O Hf Hf O Hf Hf O O Hf O Hf O O O Hf O Hf Hf O O O O O O Hf Hf O O O Hf Hf O O Hf O Hf O O Hf O O O Hf O O O O Hf Hf O Hf O O O Hf O O O O Hf Hf Sr O Ta O Ta Ta O O O O O O Sr O Ta O O Sr O Sr O O", "tags": "1000100110000110010010110010011010101111100110011111001110000100111100112212111222122212111221121121212122212211121212112222122111122211211121211111111111111111111111", "positions_angstrom": [[6.414, 9.133, 10.191], [10.329, 9.98, 5.725], [3.38, 1.358, 6.428], [6.757, 5.049, 8.622], [0.682, 9.653, 10.28], [6.169, 8.656, 5.924], [4.841, 9.188, 8.107], [3.551, 10.082, 12.138], [4.549, 3.57, 12.728], [3.032, 5.545, 5.5], [8.821, 7.913, 5.801], [7.364, 7.682, 6.468], [7.902, 3.769, 6.653], [6.413, 7.478, 12.761], [3.408, 2.034, 10.639], [0.332, 0.782, 6.543], [10.494, 8.426, 7.833], [4.332, 2.072, 9.332], [10.331, 9.633, 8.922], [9.469, 2.91, 8.649], [9.565, 3.722, 11.134], [4.723, 3.605, 9.249], [4.216, 6.221, 13.206], [5.507, 0.928, 9.516], [10.488, 4.592, 6.945], [1.016, 7.548, 5.534], [10.458, 3.196, 9.907], [3.54, 8.05, 6.162], [9.413, 3.357, 7.088], [4.992, 7.602, 13.615], [0.692, 1.826, 10.398], [0.295, 0.471, 8.147], [0.788, 2.728, 14.684], [10.304, 8.426, 6.203], [5.092, 7.807, 15.185], [1.853, 0.997, 6.107], [0.701, 0.442, 11.285], [8.191, 5.464, 12.634], [3.592, 2.384, 12.189], [8.766, 3.0, 13.566], [1.456, 3.824, 13.695], [9.912, 2.078, 6.221], [6.963, 6.157, 6.164], [6.889, 3.079, 10.613], [0.926, 4.43, 9.416], [3.625, 4.202, 6.266], [1.872, 6.428, 7.665], [6.026, 5.518, 10.994], [7.706, 8.367, 9.563], [3.903, 9.69, 10.598], [6.128, 4.266, 9.912], [0.237, 4.772, 13.203], [3.558, 1.579, 8.035], [3.666, 2.724, 5.576], [4.284, 0.969, 12.737], [5.116, 9.84, 9.546], [2.005, 0.061, 12.19], [4.324, 0.111, 5.961], [2.386, 6.914, 6.181], [5.187, 4.408, 6.633], [7.48, 7.823, 8.068], [7.144, 6.405, 11.769], [4.714, 9.126, 6.506], [2.556, 3.998, 7.489], [9.909, 0.583, 12.259], [9.27, 4.228, 12.634], [4.31, 4.739, 13.865], [2.092, 2.866, 12.558], [6.7, 4.818, 7.01], [1.29, 4.928, 7.901], [8.045, 7.225, 10.656], [8.791, 9.58, 9.462], [6.358, 5.719, 24.436], [1.108, 8.473, 22.675], [1.226, 2.574, 16.699], [1.1, 5.745, 22.484], [4.397, 9.963, 18.674], [10.039, 3.652, 17.206], [2.287, 0.829, 16.406], [4.612, 8.474, 22.664], [4.611, 0.499, 22.479], [6.359, 0.468, 24.431], [1.235, 10.082, 18.64], [2.856, 5.72, 24.43], [9.861, 9.592, 22.973], [8.107, 1.756, 24.068], [10.174, 2.05, 20.767], [8.107, 7.004, 24.066], [1.161, 0.738, 20.335], [2.771, 9.83, 20.774], [6.39, 4.596, 20.778], [4.608, 1.757, 24.062], [4.607, 3.223, 22.673], [6.346, 3.269, 19.06], [8.235, 2.813, 19.506], [9.858, 8.157, 24.5], [4.501, 2.255, 18.807], [8.38, 1.027, 20.464], [6.356, 8.16, 24.488], [4.601, 6.027, 20.361], [4.608, 7.009, 24.057], [9.169, 0.538, 18.648], [6.356, 2.91, 24.497], [6.351, 1.634, 20.399], [1.104, 3.22, 22.673], [9.855, 5.715, 24.436], [8.114, 8.469, 22.675], [4.516, 0.721, 20.308], [9.853, 4.339, 22.966], [9.855, 2.908, 24.493], [6.369, 7.116, 20.583], [2.472, 8.57, 16.865], [9.6, 8.856, 19.069], [2.855, 4.341, 22.966], [10.101, 9.905, 20.843], [2.861, 8.159, 24.487], [2.771, 8.61, 19.059], [9.861, 0.467, 24.445], [10.088, 3.469, 19.219], [3.215, 4.474, 20.84], [2.856, 2.909, 24.493], [2.861, 9.592, 22.962], [8.114, 0.494, 22.488], [4.609, 5.744, 22.48], [9.483, 7.223, 20.485], [1.106, 1.756, 24.065], [2.862, 0.468, 24.43], [8.125, 0.582, 14.846], [7.043, 2.27, 17.223], [5.669, 9.571, 20.783], [8.131, 0.599, 16.927], [6.358, 4.341, 22.967], [8.104, 3.216, 22.673], [1.105, 7.006, 24.064], [9.636, 4.829, 20.695], [10.195, 1.091, 16.365], [8.105, 5.744, 22.484], [0.859, 6.294, 20.437], [2.842, 1.941, 20.603], [2.823, 7.067, 20.488], [1.104, 0.498, 22.484], [1.285, 2.262, 18.762], [6.365, 9.592, 22.962], [9.93, 1.049, 14.292], [7.462, 1.276, 11.783], [4.618, 4.737, 18.769], [7.925, 6.055, 20.125], [6.729, 9.747, 17.486], [2.989, 3.449, 19.206], [1.021, 9.818, 16.499], [1.28, 4.754, 19.283], [5.33, 4.664, 15.081], [7.828, 9.572, 19.967], [9.814, 9.082, 17.028], [2.694, 3.812, 17.265], [4.079, 8.891, 13.072], [7.784, 4.183, 15.951], [0.894, 7.648, 18.967], [6.276, 8.745, 19.148], [7.61, 5.006, 18.55], [7.846, 7.523, 18.654], [4.513, 10.009, 16.216], [0.6, 9.923, 14.658], [3.943, 6.046, 16.676], [2.712, 4.576, 14.401], [4.646, 7.464, 18.712]]}, "structure_after_r2SCAN": {"cell_angstrom": [10.5, 10.5, 30.0], "elements": "O O Si O O O O Si O O O Si O O O Si O Si Si O O O O O O O Si O Si Si O O O Si O O Si O Si O Si O O O O Si O O Si O Si O O O O Si O O Si O O Si Si O O Si Si O Si Si O O O O Hf O O O O O O O O O Hf Hf O Hf Hf O O Hf O Hf O O O Hf O Hf Hf O O O O O O Hf Hf O O O Hf Hf O O Hf O Hf O O Hf O O O Hf O O O O Hf Hf O Hf O O O Hf O O O O Hf Hf Sr O Ta O Ta Ta O O O O O O Sr O Ta O O Sr O Sr O O", "tags": "1000100110000110010010110010011010101111100110011111001110000100111100112212111222122212111221121121212122212211121212112222122111122211211121211111111111111111111111", "positions_angstrom": [[6.378, 9.143, 10.188], [10.329, 9.98, 5.725], [3.38, 1.358, 6.428], [6.757, 5.049, 8.622], [0.647, 9.657, 10.296], [6.169, 8.656, 5.924], [4.841, 9.188, 8.107], [3.45, 10.042, 12.088], [4.464, 3.498, 12.815], [3.032, 5.545, 5.5], [8.821, 7.913, 5.801], [7.364, 7.682, 6.468], [7.902, 3.769, 6.653], [6.288, 7.419, 12.829], [3.356, 2.073, 10.644], [0.332, 0.782, 6.543], [10.494, 8.426, 7.833], [4.303, 2.084, 9.351], [10.331, 9.633, 8.922], [9.469, 2.91, 8.649], [9.521, 3.79, 11.108], [4.723, 3.605, 9.249], [4.08, 6.143, 13.189], [5.471, 0.941, 9.552], [10.488, 4.592, 6.945], [1.016, 7.548, 5.534], [10.428, 3.213, 9.923], [3.54, 8.05, 6.162], [9.413, 3.357, 7.088], [4.822, 7.541, 13.609], [0.626, 1.831, 10.432], [0.295, 0.471, 8.147], [0.604, 2.65, 14.692], [10.304, 8.426, 6.203], [4.782, 7.797, 15.179], [1.853, 0.997, 6.107], [0.602, 0.443, 11.313], [8.107, 5.468, 12.631], [3.505, 2.342, 12.216], [8.613, 2.977, 13.499], [1.322, 3.735, 13.726], [9.912, 2.078, 6.221], [6.963, 6.157, 6.164], [6.861, 3.116, 10.652], [0.928, 4.42, 9.411], [3.625, 4.202, 6.266], [1.872, 6.428, 7.665], [5.95, 5.548, 10.972], [7.676, 8.38, 9.57], [3.824, 9.705, 10.541], [6.108, 4.284, 9.918], [0.136, 4.717, 13.228], [3.558, 1.579, 8.035], [3.666, 2.724, 5.576], [4.207, 0.907, 12.7], [5.086, 9.853, 9.546], [1.916, 0.038, 12.201], [4.324, 0.111, 5.961], [2.386, 6.914, 6.181], [5.187, 4.408, 6.633], [7.48, 7.823, 8.068], [7.057, 6.415, 11.789], [4.714, 9.126, 6.506], [2.556, 3.998, 7.489], [9.798, 0.579, 12.267], [9.171, 4.223, 12.621], [4.16, 4.692, 13.913], [2.001, 2.777, 12.612], [6.7, 4.818, 7.01], [1.29, 4.928, 7.901], [7.969, 7.254, 10.696], [8.783, 9.564, 9.44], [5.901, 5.714, 24.45], [0.651, 8.468, 22.69], [0.859, 2.526, 16.742], [0.642, 5.74, 22.498], [3.986, 9.938, 18.697], [9.655, 3.606, 17.205], [1.915, 0.778, 16.463], [4.155, 8.47, 22.678], [4.153, 0.494, 22.493], [5.901, 0.464, 24.446], [0.823, 10.07, 18.65], [2.398, 5.715, 24.444], [9.404, 9.588, 22.987], [7.649, 1.751, 24.083], [9.73, 2.026, 20.758], [7.65, 7.0, 24.08], [0.722, 0.719, 20.356], [2.337, 9.822, 20.791], [5.953, 4.584, 20.779], [4.151, 1.752, 24.077], [4.15, 3.218, 22.688], [5.926, 3.233, 19.058], [7.802, 2.761, 19.488], [9.401, 8.152, 24.515], [4.068, 2.234, 18.822], [7.936, 0.989, 20.467], [5.899, 8.155, 24.502], [4.173, 6.014, 20.384], [4.15, 7.004, 24.072], [8.698, 0.481, 18.624], [5.898, 2.905, 24.511], [5.913, 1.619, 20.412], [0.647, 3.215, 22.687], [9.398, 5.71, 24.45], [7.657, 8.464, 22.69], [4.078, 0.713, 20.33], [9.396, 4.334, 22.98], [9.397, 2.903, 24.508], [5.936, 7.111, 20.592], [2.086, 8.514, 16.902], [9.149, 8.817, 19.074], [2.397, 4.336, 22.98], [9.651, 9.899, 20.841], [2.404, 8.154, 24.501], [2.343, 8.579, 19.098], [9.404, 0.462, 24.459], [9.648, 3.443, 19.228], [2.76, 4.479, 20.855], [2.398, 2.904, 24.507], [2.404, 9.587, 22.976], [7.656, 0.489, 22.502], [4.152, 5.74, 22.494], [9.042, 7.207, 20.52], [0.649, 1.751, 24.079], [2.405, 0.463, 24.444], [7.821, 0.582, 14.764], [6.656, 2.24, 17.192], [5.225, 9.561, 20.805], [7.735, 0.576, 16.886], [5.901, 4.336, 22.982], [7.647, 3.211, 22.687], [0.648, 7.002, 24.079], [9.183, 4.806, 20.705], [9.822, 1.056, 16.37], [7.648, 5.739, 22.498], [0.415, 6.272, 20.458], [2.407, 1.94, 20.629], [2.382, 7.05, 20.509], [0.646, 0.493, 22.498], [0.858, 2.234, 18.786], [5.907, 9.587, 22.976], [9.673, 1.013, 14.307], [7.266, 1.342, 11.964], [4.184, 4.716, 18.797], [7.492, 6.032, 20.141], [6.328, 9.74, 17.502], [2.559, 3.437, 19.239], [0.64, 9.763, 16.548], [0.833, 4.73, 19.302], [5.129, 4.668, 15.169], [7.39, 9.532, 19.996], [9.42, 9.03, 17.031], [2.287, 3.798, 17.282], [3.953, 8.802, 12.959], [7.506, 4.219, 16.021], [0.455, 7.643, 19.006], [5.837, 8.742, 19.177], [7.199, 4.974, 18.56], [7.42, 7.496, 18.671], [4.116, 9.981, 16.25], [0.286, 9.865, 14.689], [3.589, 6.01, 16.689], [2.566, 4.51, 14.426], [4.214, 7.44, 18.739]]}, "run_times": ["melt and quench of 2 cells with the learned potential PET-MAD, 64 runs (166 atoms): 3,141 to 6,192 s each on 4 vCPUs (AMD EPYC).", "r²SCAN relaxation, 128 runs (166 atoms): 117 to 1,399 s each on 16 vCPUs (AMD EPYC, Intel Xeon).", "HSE06 single point, 4 runs (166 atoms): 472 to 750 s each on 16 vCPUs (AMD EPYC, Intel Xeon)."]}